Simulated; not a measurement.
{"formula": "Na3Y2ScSe6", "space_group": "C2/m", "property": "effective masses", "method": {"name": "r²SCAN+rVV10 without spin–orbit coupling or phonons, as the bare bands' conductivity masses, averaged over each edge's carriers at 300 K", "program": "The DFT code and BoltzTraP2 26.3.1", "known_error": "In our tests against HSE06 with spin–orbit coupling, r²SCAN's mean masses were 8% off for the electrons of 12 semiconductors and 13% off for the holes of nine, which were mostly too light."}, "notes": ["A carrier's mass is the harmonic mean over directions.", "The distance to the next band is the least at one k-point, among the states within 0.1 eV of the edge.", "Coordinates of k are in the reciprocal axes of the conventional cell.", "The remaining notes are on the crystal's structure and ground state.", "The gap in r²SCAN+rVV10 is typically 20 to 30% too narrow, by our tests."], "structure": {"cell": {"a": 7.011, "b": 12.146, "c": 7.245, "beta": 108.86}, "sites": [["Na", "2a", 0, 0, 0], ["Na", "4g", 0, 0.3312, 0], ["Y", "4h", 0, 0.1664, 0.5], ["Sc", "2d", 0, 0.5, 0.5], ["Se", "4i", 0.2552, 0, 0.7287], ["Se", "8j", 0.2372, 0.3392, 0.7292]], "relaxed_in": "r²SCAN+rVV10", "starting_structure": "a calculated one from the Alexandria database"}, "values": {"electron_mass_mₑ": 0.62, "electron_masses_by_direction_mₑ": {"along b": 0.52, "at 9° from a": 0.58, "at 9° from the normal to the ab plane": 0.86}, "electron_density_of_states_mass_mₑ": 1.4, "effective_density_of_conduction_states_at_300_K_per_cm3": 3.9e+19, "conduction_bottom_at": "zone-boundary point k = (0, 1, 0)", "distance_to_the_next_conduction_band_eV": 0.29, "hole_mass_mₑ": 0.71, "hole_masses_by_direction_mₑ": {"along b": 0.51, "along a": 0.51, "normal to the ab plane": 3.4}, "hole_density_of_states_mass_mₑ": 1.4, "effective_density_of_valence_states_at_300_K_per_cm3": 4.1e+19, "valence_top_at": "Γ", "distance_to_the_next_valence_band_eV": 0.0}, "ground_state": {"method": "r²SCAN+rVV10", "program": "dft", "energy_above_hull_meV_per_atom": 7, "magnetic_order": "none"}, "notes_on_the_results": {"notes": ["Two bands meet at the valence top, to within 5 meV."]}, "run_times": {"this_property": ["r²SCAN+rVV10 single point with band energies, 6 runs (12 atoms, 36 k-points): from 6 s (bands at 63 k-points) to 19 s (bands at 320 k-points) on 16 vCPUs, summing to 76 s.", "BoltzTraP2, band interpolation and Boltzmann transport (12 atoms, 6 bands, 698 irreducible k-points): 24 s on 4 vCPUs (AMD EPYC).", "Together these used 22 vCPU-minutes."]}}